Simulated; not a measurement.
{"formula": "Ti2VIn", "space_group": "P4/mmm", "property": "Bader charges", "method": {"name": "r²SCAN, with Bader's analysis of the density", "program": "our DFT code", "known_error": "In our tests on over 100 crystals, our DFT code's and VASP's mean charges of an element differed by 0.01 e in the median, and by about 0.3 e at most, in perchlorates, where our DFT code's match a calculation with all the electrons."}, "notes": ["A Bader charge is not an oxidation state: in a salt it's usually smaller, and in an alloy it also counts how the atoms share the space.", "Our own script averages the atoms' charges, and gives any maximum of the density on a bond between two like atoms of a non-metal or metalloid to those atoms.", "Electrons between the atoms, as in an electride, count as an atom's unless the density has a maximum there.", "The remaining notes are on the crystal's structure and ground state.", "r²SCAN can give a metal moments that are too large, or that the real one lacks, and can choose the wrong order."], "structure": {"cell": {"a": 3.295, "c": 6.407}, "sites": [["Ti", "2g", 0, 0, 0.2175], ["V", "1c", 0.5, 0.5, 0], ["In", "1d", 0.5, 0.5, 0.5]], "relaxed_in": "r²SCAN", "starting_structure": "a calculated one from the Open Quantum Materials Database"}, "values": {"mean_charges_e": {"Ti": 0.72, "V": -0.41, "In": -1.03}, "mean_basin_volumes_Å3": {"Ti": 13.6, "V": 17.2, "In": 25.2}}, "ground_state": {"method": "r²SCAN", "program": "our DFT code", "energy_above_hull_meV_per_atom": 0, "magnetic_order": "antiferromagnetic"}, "run_times": {"this_property": ["Our DFT code, r²SCAN single point with Bader charges (8 atoms, 1,536 k-points, spin-polarised): 32 s on 16 vCPUs (AMD EPYC)."]}}